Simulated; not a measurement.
{"series": "A film of HfO₂, 8 cation planes thick, at the polar bulk's lattice, between Ni(001) electrodes", "what_changes": "the film's phase, on a face of the fluorite's cube", "about": "These values are gathered from the members' own records, and the series may have further members that aren't given here. A pair of members is compared in the methods that have both. The methods disagree on it if two put it in opposite orders, each by more than any stated margin, and it's otherwise too close to tell if one is within that margin. Signs are counted likewise. A percentage is null where the mean size is within the margin. Agreement between methods doesn't show that they're right.", "quantities": [{"quantity": "the mean of the two faces' electron barriers, with HSE06's band edges, in eV", "methods_and_checks": ["Each is a shorted, periodic stack at 0 K, relaxed in r²SCAN+rVV10 in VASP from one domain, with interfaces that the learned potential PET-MAD proposed. The other methods are single points on that structure. The electrodes are strained onto the film, by amounts and in cells that can differ between members. An alloy is one ordered arrangement. A stack with an electrode of pure Fe, Co or Ni has collinear spin, and any other has no spin, even if it's magnetic. A barrier is the distance from the Fermi level to the film's band edge, extrapolated to its outermost cations along the straight line of the electrostatic potential at its middle's atoms, whose slope is the field. In a polar (001) fluorite that line is fitted with a tail from each face, which falls to 31% a plane, so its field is the one that the middle would have without the faces' distortions. The values with HSE06's edges are r²SCAN+rVV10's, moved by HSE06's shift of the edge in the film's bulk, so for one bulk their changes are r²SCAN+rVV10's own. These ideal interfaces miss our marks against measured ones, which are rough, oxidised and full of defects. Our 52 barriers with HSE06's edges are a mean of 0.6 eV (28%) off, counting three that we couldn't calculate as wholly wrong, and their changes between electrodes 0.47 eV (94%), with 71% of signs right. In GaN the Fermi level always came out too near the valence band, by up to 1.2 eV. In our own tests, HSE06 in the whole stack differed from its edges alone by a mean of 0.15 eV, and by up to 0.7 (25%). An electrode twice as thick moved two stacks' barriers by up to 0.07 eV (3%), and Quantum ESPRESSO matched VASP's PBEsol barriers to a mean of 0.01 eV (under 1%). Faces of nearly the same energy can have very different barriers, and the search can miss a lower one. Between HfO₂, Hf₀.₅Zr₀.₅O₂ and ZrO₂ on one electrode, beyond the usual shift between those films, 30% of the barriers differed by over 0.25 eV (14% of their mean), and the worst by 2.5 eV, which can reverse the change on switching. So such a difference may come from the face that was found, and not from the film or electrode."], "members": [{"member": "monoclinic (P2₁/c)", "HSE06's edges on r²SCAN+rVV10's line-up": 1.82}, {"member": "polar (Pca2₁)", "HSE06's edges on r²SCAN+rVV10's line-up": 2.9}, {"member": "tetragonal (P4₂/nmc)", "HSE06's edges on r²SCAN+rVV10's line-up": 1.85}]}, {"quantity": "the mean of the two faces' electron barriers, in eV", "methods_and_checks": ["Each is a shorted, periodic stack at 0 K, relaxed in r²SCAN+rVV10 in VASP from one domain, with interfaces that the learned potential PET-MAD proposed. The other methods are single points on that structure. The electrodes are strained onto the film, by amounts and in cells that can differ between members. An alloy is one ordered arrangement. A stack with an electrode of pure Fe, Co or Ni has collinear spin, and any other has no spin, even if it's magnetic. A barrier is the distance from the Fermi level to the film's band edge, extrapolated to its outermost cations along the straight line of the electrostatic potential at its middle's atoms, whose slope is the field. In a polar (001) fluorite that line is fitted with a tail from each face, which falls to 31% a plane, so its field is the one that the middle would have without the faces' distortions. These ideal interfaces miss our marks against measured ones, which are rough, oxidised and full of defects. Our 52 barriers with HSE06's edges are a mean of 0.6 eV (28%) off, counting three that we couldn't calculate as wholly wrong, and their changes between electrodes 0.47 eV (94%), with 71% of signs right. In GaN the Fermi level always came out too near the valence band, by up to 1.2 eV. In our own tests, HSE06 in the whole stack differed from its edges alone by a mean of 0.15 eV, and by up to 0.7 (25%). An electrode twice as thick moved two stacks' barriers by up to 0.07 eV (3%), and Quantum ESPRESSO matched VASP's PBEsol barriers to a mean of 0.01 eV (under 1%). Faces of nearly the same energy can have very different barriers, and the search can miss a lower one. Between HfO₂, Hf₀.₅Zr₀.₅O₂ and ZrO₂ on one electrode, beyond the usual shift between those films, 30% of the barriers differed by over 0.25 eV (14% of their mean), and the worst by 2.5 eV, which can reverse the change on switching. So such a difference may come from the face that was found, and not from the film or electrode."], "members": [{"member": "monoclinic (P2₁/c)", "r²SCAN+rVV10": 1.42, "PBEsol": 1.25, "LDA": 1.19, "RPBE": 1.34}, {"member": "polar (Pca2₁)", "r²SCAN+rVV10": 2.48, "PBEsol": 2.27, "LDA": 2.21, "RPBE": 2.38}, {"member": "tetragonal (P4₂/nmc)", "r²SCAN+rVV10": 1.47, "PBEsol": 1.28, "LDA": 1.22, "RPBE": 1.42}], "agreement": {"margin": 0.05, "all methods": {"on_each_member's_sign": {"agree": 3, "disagree": 0}, "on_each_pair's_order": {"agree": 2, "disagree": 0, "too_close_to_tell": 1}}, "PBEsol against r²SCAN+rVV10": {"on_each_member's_sign": {"agree": 3, "disagree": 0}, "on_each_pair's_order": {"agree": 2, "disagree": 0, "too_close_to_tell": 1}, "mean_difference": -0.19, "mean_absolute_difference_as_percent_of_the_mean_size": 10.6, "mean_absolute_difference_in_changes_between_members_as_percent_of_their_mean_size": 3.8}, "LDA against r²SCAN+rVV10": {"on_each_member's_sign": {"agree": 3, "disagree": 0}, "on_each_pair's_order": {"agree": 2, "disagree": 0, "too_close_to_tell": 1}, "mean_difference": -0.25, "mean_absolute_difference_as_percent_of_the_mean_size": 14.0, "mean_absolute_difference_in_changes_between_members_as_percent_of_their_mean_size": 3.8}, "RPBE against r²SCAN+rVV10": {"on_each_member's_sign": {"agree": 3, "disagree": 0}, "on_each_pair's_order": {"agree": 2, "disagree": 0, "too_close_to_tell": 1}, "mean_difference": -0.0767, "mean_absolute_difference_as_percent_of_the_mean_size": 4.3, "mean_absolute_difference_in_changes_between_members_as_percent_of_their_mean_size": 4.7}}}, {"quantity": "the energy over the polar capacitor's, in meV per formula unit", "methods_and_checks": ["Each is a shorted, periodic stack at 0 K, relaxed in r²SCAN+rVV10 in VASP from one domain, with interfaces that the learned potential PET-MAD proposed. The other methods are single points on that structure. The electrodes are strained onto the film, by amounts and in cells that can differ between members. An alloy is one ordered arrangement. A stack with an electrode of pure Fe, Co or Ni has collinear spin, and any other has no spin, even if it's magnetic. These energies have no measured values to be checked against. Faces of nearly the same energy can have very different barriers, and the search can miss a lower one. Between HfO₂, Hf₀.₅Zr₀.₅O₂ and ZrO₂ on one electrode, beyond the usual shift between those films, 30% of the barriers differed by over 0.25 eV (14% of their mean), and the worst by 2.5 eV, which can reverse the change on switching. So such a difference may come from the face that was found, and not from the film or electrode."], "members": [{"member": "monoclinic (P2₁/c)", "r²SCAN+rVV10": -47.97, "PBEsol": -68.25, "LDA": -54.53, "RPBE": -120.44}, {"member": "tetragonal (P4₂/nmc)", "r²SCAN+rVV10": 103.67, "PBEsol": 105.49, "LDA": 105.61, "RPBE": 94.96}], "agreement": {"margin": 3.0, "all methods": {"on_each_member's_sign": {"agree": 2, "disagree": 0}, "on_each_pair's_order": {"agree": 1, "disagree": 0}}, "PBEsol against r²SCAN+rVV10": {"on_each_member's_sign": {"agree": 2, "disagree": 0}, "on_each_pair's_order": {"agree": 1, "disagree": 0}, "mean_difference": -9.23, "mean_absolute_difference_as_percent_of_the_mean_size": 14.6, "mean_absolute_difference_in_changes_between_members_as_percent_of_their_mean_size": 14.6}, "LDA against r²SCAN+rVV10": {"on_each_member's_sign": {"agree": 2, "disagree": 0}, "on_each_pair's_order": {"agree": 1, "disagree": 0}, "mean_difference": -2.31, "mean_absolute_difference_as_percent_of_the_mean_size": 5.6, "mean_absolute_difference_in_changes_between_members_as_percent_of_their_mean_size": 5.6}, "RPBE against r²SCAN+rVV10": {"on_each_member's_sign": {"agree": 2, "disagree": 0}, "on_each_pair's_order": {"agree": 1, "disagree": 0}, "mean_difference": -40.6, "mean_absolute_difference_as_percent_of_the_mean_size": 53.5, "mean_absolute_difference_in_changes_between_members_as_percent_of_their_mean_size": 42.0}}}]}